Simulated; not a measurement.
{"formula": "PdPtCuAu", "space_group": "P4mm", "property": "optical response and colour of a metal", "method": {"name": "r²SCAN", "program": "dft", "known_error": "In our tests on 21 metals, its reflectance near 633 nm missed the measured one by 4 percentage points in the median, but by 19 to 28 in copper, TiN and AuAl₂, and in an earlier test by 38 in VN."}, "notes": ["The spectrum is that of independent particles, without local fields or spin–orbit coupling. The free electrons' damping isn't calculated, but taken as 0.1 eV. The transitions between bands are smeared by 0.1 eV, and their lifetimes, which would smooth peaks and dips, are left out.", "A reflectance is a flat surface's at normal incidence, and the colour is that of its mirror reflection in daylight. They and ε are means over polarisations. The film is free-standing and has that mean ε, and the sunlight is AM1.5G. The sphere is far smaller than the wavelength, and a value for a range is a mean over photon energy.", "r²SCAN puts the filled d bands of Cu and Au too high, so any transitions from them begin too low, in a true metal by some tenths of an eV.", "The lowest plasmon is taken as the first energy at which ε₁ rises through zero with an ε₂ under 2, or under 5 if that zero is sharp. The strongest peak of energy loss can lie far higher. Over 8 eV ε₁ often grazes zero, so the plasmon can be many eV wide, and another zero could have counted. Its energy hasn't been tested against measurement."], "structure": {"cell": {"a": 2.789, "c": 7.603}, "sites": [["Pd", "1a", 0, 0, 0], ["Pt", "1b", 0.5, 0.5, 0.2604], ["Cu", "1a", 0, 0, 0.4871], ["Au", "1b", 0.5, 0.5, 0.7284]], "relaxed_in": "r²SCAN", "starting_structure": "a calculated one from the Alexandria database"}, "values": {"unscreened_plasma_energy_of_free_electrons_eV": 6.1, "least_unscreened_plasma_energy_over_polarisations_eV": 5.37, "polarisation_of_plasmon_and_onset": "across c", "lowest_plasmon_eV": 23.82, "interband_onset_eV": null, "reflectance_percent": {"450 nm": 57, "550 nm": 63, "633 nm": 66, "650 nm": 67}, "permittivity_at_633_nm": {"ε1": -11, "ε2": 18}, "interband_ε2": {"0.5 eV": 78, "0.75 eV": 57, "1 eV": 40, "1.25 eV": 29, "1.5 eV": 23, "2 eV": 17, "3 eV": 11, "5 eV": 5.1}, "plasmonic_quality_−ε1/ε2_at_633_nm": 0.62, "colour_CIELAB": {"L*": 83, "a*": 1, "b*": 5, "C*": 6}, "sunlight_absorbed_by_an_opaque_piece_percent": 30, "daylight_through_a_10_nm_film_percent": 26, "width_of_hyperbolic_range_eV": 0.0, "absorption_of_a_small_sphere_in_water_um2_per_um3": {"400 to 700 nm": 18, "700 to 1350 nm": 3.8}, "mean_interband_ε2_from_800_to_2500_nm": 42}, "ground_state": {"method": "r²SCAN", "program": "dft", "energy_above_hull_meV_per_atom": 43, "magnetic_order": "none"}, "notes_on_the_results": {"notes": ["The free electrons' plasma energy is 6.10 eV (6.4 across c and 5.4 along c). The plasmon is given for light polarised across c, where the crystal conducts best. That polarisation's ε₁ first rises through zero at 7.46 eV, but with an ε₂ of 3.4 that is too damped to count as a plasmon. With such a loss a zero counts only if its width is under a fifth of its energy, and this one's width is 5.42 eV. The lowest zero that is sharp, or has little loss, is the plasmon at 23.82 eV.", "For light polarised across c, the ε₂ of the transitions between bands is already over 1 at 0.3 eV, the lowest energy that is looked at, so no onset is given. A clear window, in which it stays under 1 just above the plasmon, is looked for only where the plasmon lies under 5 eV.", "At 633 nm, depending on the polarisation, it reflects 68% across c and 64% along c, a contrast of 4 points.", "The absorption of a small sphere of it in water has no strong, clear peak between 0.5 and 5 eV, but rises to 91 μm² per μm³ by 5 eV. The sphere's plasmon needs ε₁ near −3.5 and a small ε₂.", "From 6.37 eV to 7.46 eV, ε₁ is negative for one polarisation and positive for another. But to count as hyperbolic it has to be larger in size than ε₂ in both, and no such range is 0.05 eV wide. Within that stretch it comes nearest at 6.97 eV, where ε is −0.44 + 3.9i across c and 0.41 + 3.6i along c."]}, "run_times": {"this_property": ["r²SCAN single point with independent-particle optics (4 atoms, 968 k-points, 484-point k-mesh for the optics, 68 bands, k·p interpolation between the k-points): 67 s on 4 vCPUs (AMD EPYC)."]}}